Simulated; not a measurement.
{"formula": "MnIr5", "space_group": "P2/m", "property": "magnetic ground state among collinear orders", "method": {"name": "r²SCAN", "program": "dft", "known_error": "On metals of V to Ni other than oxides and halides in our tests, it told rightly whether a magnet has a net moment or is an antiferromagnet in 82 of 96, made strong magnets' net moments 14% too large on average, and gave moments to 13 of 22 that have no magnetic order. Its competing phases and elements may have used one too. Put on one zero, their energies agreed within 0.13 meV per atom in nine of ten, but about one magnetic run in fifty ended in another state."}, "notes": ["The moments are spins alone, and a site's is that within a sphere whose radius is about 0.4 of its atom's shortest bond.", "A label such as Ir2 counts that element's sites, in the structure's order.", "The values with spin–orbit coupling rest on a further run, with no atom moved and the spins started along c. All the others leave it out.", "r²SCAN can give a metal moments that are too large, or that the real one lacks, and can choose the wrong order."], "caution": "Some of these results are doubtful; see the notes after them.", "structure": {"cell": {"a": 4.681, "b": 2.719, "c": 6.628, "beta": 90.3}, "sites": [["Mn", "1a", 0, 0, 0], ["Ir", "1e", 0.5, 0.5, 0], ["Ir", "2m", 0.3358, 0, 0.6697], ["Ir", "2n", 0.1651, 0.5, 0.3309]], "relaxed_in": "r²SCAN", "starting_structure": "a calculated one from the Alexandria database"}, "values": {"magnetic_order": "antiferromagnetic", "kind_of_order_is_decided_in_this_method": true, "net_moment_μB_per_formula_unit": 0.0, "site_moments_μB": {"Mn": [3.55, -3.55], "Ir2": [0.19, -0.19]}, "with_spin_orbit": {"sizes_of_spin_moments_μB": {"Mn": 3.55, "Ir": {"from": 0.0, "to": 0.16}}}, "without_it_on_the_same_k_points": {"sizes_of_spin_moments_μB": {"Mn": 3.55, "Ir": {"from": 0.0, "to": 0.19}}}, "list_of_orders": [{"order": "the ground state's order (spins opposed in all of the Mn–Mn pairs at 2.73 Å, all at 4.68 Å and all at 6.62 Å)", "energy_meV_per_magnetic_atom": -152}, {"order": "spins opposed in all of the Mn–Mn pairs at 2.73 Å, none at 4.68 Å and none at 6.62 Å", "energy_meV_per_magnetic_atom": -122}, {"order": "spins opposed in all of the Mn–Mn pairs at 2.73 Å, all at 4.68 Å and none at 6.62 Å", "energy_meV_per_magnetic_atom": -92}, {"order": "spins opposed in half of the Mn–Mn pairs at 2.73 Å, all at 4.68 Å and none at 6.62 Å", "energy_meV_per_magnetic_atom": -69}, {"order": "parallel spins", "energy_meV_per_magnetic_atom": 0}]}, "ground_state": {"method": "r²SCAN", "program": "dft", "energy_above_hull_meV_per_atom": 18}, "notes_on_the_results": {"notes": ["By their coarse meshes of k-points, the list's energies can be several meV off.", "Spins are opposed in all of the Mn–Mn pairs at 2.72 Å. The spins form alternating (1 1 −1) layers, 2.2 Å apart.", "This is the lowest state found from nine collinear starts. The list's distances and energies, per Mn, are from rougher runs with fewer k-points, on the structure relaxed from parallel spins. With the two compared states relaxed and with the full k-points, this state lies 148 meV per Mn below parallel spins. The list leaves out further states, from −64 up."]}}